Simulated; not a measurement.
{"formula": "Fe2VTe4", "space_group": "C2/m", "property": "electric field gradients and quadrupole couplings", "method": {"name": "r²SCAN", "program": "dft", "known_error": "In our tests on 74 crystals, none a known magnet or with a U, 83 quadrupole couplings lay typically 10% from the measured ones, but small ones can be far off, and in four salts with nearly degenerate d orbitals Fe's Mössbauer splittings were mostly 1.6 to 3 times too large."}, "notes": ["The gradients are for atoms at rest. Vzz is the tensor's principal value of largest size. A coupling is the size of eQVzz/h, for the isotope's tabulated quadrupole moment Q (Stone, IAEA, INDC(NDS)-0833, 2021). A site's number counts its element's sites in the structure's order.", "Spin–orbit coupling is left out, which can move the gradients at and beside Te. In our tests it moved some heavy elements' by next to nothing, and Bi's in Bi₂Se₃ by over half.", "The gradients are those of the magnetic state, whose order, uneven filling of the orbitals or slight distortion can give a site a gradient or an asymmetry that the structure's symmetry forbids. Where it makes a site's atoms differ, the largest is given. An NQR line leaves out the hyperfine field of that order, which would split it.", "The remaining notes are on the crystal's structure and ground state.", "r²SCAN can give a metal moments that are too large, or that the real one lacks, and can choose the wrong order."], "caution": "Some of these results are doubtful; see the notes after them.", "values": {"sites": {"Fe": {"Vzz_1e21_V_per_m2": -4.7, "asymmetry": 0.84}, "V": {"Vzz_1e21_V_per_m2": 1.45, "asymmetry": 0.74, "Vzz_axis": "at 83° to its shortest bond (to Te)", "isotope": "51V", "quadrupole_coupling_size_MHz": 1.82, "highest_NQR_line_MHz": 0.367}, "Te1": {"Vzz_1e21_V_per_m2": -18.0, "asymmetry": 0.19}, "Te2": {"Vzz_1e21_V_per_m2": -21.7, "asymmetry": 0.22}}}, "structure": {"cell": {"a": 16.49, "b": 3.707, "c": 7.823, "beta": 130.48}, "sites": [["Fe", "4i", 0.2278, 0, 0.3306], ["V", "2a", 0, 0, 0], ["Te", "4i", 0.1194, 0, 0.47], ["Te", "4i", 0.3755, 0, 0.0069]], "relaxed_in": "r²SCAN", "starting_structure": "a guess, made by putting other elements into a known structure and scaling its cell"}, "ground_state": {"method": "r²SCAN", "program": "dft", "energy_above_hull_meV_per_atom": 70, "magnetic_order": "antiferromagnetic"}, "notes_on_the_results": {"notes": ["By Löwdin's projections, V's d orbitals hold 3.89 electrons, and dxy + dx²−y² − (dxz + dyz)/2 − dz² is +0.10, with z along the axis of Vzz. These counts move charge from anions to cations, so they compare only between sites with like neighbours, and to about 0.03 electron. A positive imbalance makes Vzz more positive, but uneven p orbitals, which aren't counted, often outweigh it.", "At Fe, Te1 and Te2, a coarser mesh of k-points may change the gradient by up to a quarter, or by 0.04 × 10²¹ V/m² where it is small.", "Where the asymmetry is near 1, Vzz's sign and axis say little.", "The remaining notes are on the crystal's structure and ground state.", "The crystal's relaxation moved far from the starting structure.", "In its magnetic order, a distortion strains the crystal by up to 0.2% and shifts atoms by up to 0.09 Å, which is averaged out in the structure that is given."]}, "run_times": {"this_property": ["r²SCAN single point with electric field gradients, 2 runs (14 atoms, spin-polarised): 93 s (280 k-points) and 2.8 min (567 k-points) on 16 vCPUs (AMD EPYC).", "r²SCAN single point (14 atoms, 280 k-points, spin-polarised): 1.7 min on 16 vCPUs (AMD EPYC).", "Together these used 97 vCPU-minutes."]}}